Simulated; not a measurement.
{"formula": "YbPdSn", "space_group": "P-62m", "property": "electric field gradients and quadrupole couplings", "method": {"name": "r²SCAN", "program": "our DFT code", "known_error": "In our tests on 74 crystals, 83 quadrupole couplings of various elements lay typically 10% from the measured ones, and within 25% four times in five, though small ones can be far off."}, "notes": ["The gradients are for atoms at rest. Vzz is the tensor's principal value of largest size. A coupling is the size of eQVzz/h, for the isotope's tabulated quadrupole moment Q (Stone, IAEA, INDC(NDS)-0833, 2021). A site's number counts its element's sites in the structure's order.", "Spin–orbit coupling is left out, which can move the gradients at and beside Yb and Sn. In our tests it moved some heavy elements' by next to nothing, and Bi's in Bi₂Se₃ by over half.", "The remaining notes are on the crystal's structure and ground state.", "A real form can lie above another if it is made at high pressure or temperature. DFT can also misrank two forms, as r²SCAN puts rutile above anatase, and hcp Co above bcc.", "r²SCAN binds trivalent Yb too weakly, by about 0.6 eV for each Yb atom beyond its usual error, and divalent YbCl₂ by 0.4, in our tests against measurement. It also puts Yb's filled 4f levels too high, which narrows the gap of a compound of divalent Yb or closes it."], "caution": "Some of these results are doubtful; see the notes after them.", "structure": {"cell": {"a": 7.631, "c": 3.859}, "sites": [["Yb", "3f", 0.4035, 0, 0], ["Pd", "1a", 0, 0, 0], ["Pd", "2d", "1/3", "2/3", 0.5], ["Sn", "3g", 0.7359, 0, 0.5]], "relaxed_in": "r²SCAN", "starting_structure": "a calculated one from the Materials Project"}, "values": {"sites": {"Yb": {"Vzz_1e21_V_per_m2": null}, "Pd1": {"Vzz_1e21_V_per_m2": 5.3, "asymmetry": 0.0, "Vzz_axis": "along c", "isotope": "105Pd", "quadrupole_coupling_size_MHz": 84.6, "highest_NQR_line_MHz": 25.4}, "Pd2": {"Vzz_1e21_V_per_m2": 16.1, "asymmetry": 0.0, "Vzz_axis": "along c", "isotope": "105Pd", "quadrupole_coupling_size_MHz": 256, "highest_NQR_line_MHz": 76.9}, "Sn": {"Vzz_1e21_V_per_m2": -10.6, "asymmetry": 0.11}}}, "ground_state": {"method": "r²SCAN", "program": "our DFT code", "energy_above_hull_meV_per_atom": 19, "magnetic_order": "none"}, "notes_on_the_results": {"notes": ["In 10²¹ V/m², Vzz comes out as +3.75 (asymmetry 0.42) at Yb. That isn't given as a value, since the f shell may be partly filled, and this calculation can't be relied on for which of its orbitals are filled.", "At Pd1, a coarser mesh of k-points changes the gradient by 8%.", "By Löwdin's projections, Pd1's d orbitals hold 9.30 electrons, and dxy + dx²−y² − (dxz + dyz)/2 − dz² is +0.08, with z along the axis of Vzz; Pd2's d orbitals hold 9.35 electrons, and dxy + dx²−y² − (dxz + dyz)/2 − dz² is −0.02, with z along the axis of Vzz. These counts move charge from anions to cations, so they compare only between sites with like neighbours, and to about 0.03 electron. A positive imbalance makes Vzz more positive, but uneven p orbitals, which aren't counted, often outweigh it.", "The gradient at Pd1 and Pd2 is what is left of large parts that cancel. In our repeats of gradients over 0.3 × 10²¹ V/m² that passed our other checks, our DFT code's and VASP's sizes differed by over a quarter at 3 of 36 sites of Pd and 12 of 55 of Pt.", "At Sn, a coarser mesh of k-points may change the gradient by up to a quarter, or by 0.04 × 10²¹ V/m² where it is small.", "The remaining notes are on the crystal's structure and ground state.", "The crystal lies 19 meV per atom above another structure of this formula, one from the Materials Project in space group Pnma.", "Spin–orbit coupling takes the ground state's density of states at the Fermi level from 1.07 to 2.15 per eV per atom. So large a change may come from a sharp peak, and is then unreliable."]}, "run_times": {"this_property": ["Our DFT code, r²SCAN single point with electric field gradients (9 atoms, 2,541 k-points): 44 s on 16 vCPUs (AMD EPYC).", "Our DFT code, r²SCAN single point with electric field gradients (9 atoms, 1,377 k-points): 1.9 min on 4 vCPUs (AMD EPYC).", "Our DFT code, r²SCAN single point (9 atoms, 588 k-points): 66 s on 4 vCPUs (AMD EPYC).", "Together these used 24 vCPU-minutes."]}}